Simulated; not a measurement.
{"formula": "Y11Ni4In9", "space_group": "Cmmm", "property": "surface energy and work function", "of": {"face": "(1 1 0)", "termination": "half a plane of Y, with YIn at 0.94 Å beneath it as cut"}, "method": {"name": "r²SCAN on a slab", "program": "dft", "known_error": "In our r²SCAN tests, work functions were 0.2 eV too low on average and up to 0.7 (37 faces of 16 crystals), and five elements' mean surface energies within 21% of measurement; compounds' are untested."}, "notes": ["The slab was started in the crystal's magnetic order, and no other was tried at the face.", "The surface stress is rough: in our test on one face of a metal, it went from 0.8 to 1.9 N/m with the mesh and the thickness.", "The cut leaves half of one plane on each side, and a face that ends in a whole plane can have very different values.", "The cut breaks 25.4 Y–In (3.20 to 3.44 Å) and 8.5 Y–Y (3.49 to 3.57 Å) bonds per nm², for the two new faces together.", "The slab is bare and stoichiometric. A learned potential (PET-OMat) chose its cut and starting positions, from which r²SCAN relaxed it. A reconstruction may have been missed, and no other thickness was tried."], "values": {"surface_energy_J_per_m2": 1.08, "work_function_eV": 3.35, "tensile_surface_stress_averaged_over_directions_N_per_m": 0.9, "outer_atoms_move_out_from_slab_middle_A": {"Y": -0.03}}, "structure": {"cell": {"a": 14.408, "b": 21.645, "c": 3.638}, "sites": [["Y", "2a", 0, 0, 0], ["Y", "4g", 0.3124, 0, 0], ["Y", "4i", 0, 0.1611, 0], ["Y", "4i", 0, 0.3746, 0], ["Y", "8p", 0.2477, 0.1686, 0], ["Ni", "8q", 0.1522, 0.3987, 0.5], ["In", "2c", 0.5, 0, 0.5], ["In", "8q", 0.1044, 0.2642, 0.5], ["In", "8q", 0.149, 0.0707, 0.5]], "relaxed_in": "r²SCAN", "starting_structure": "a calculated one from the Materials Project", "slab": {"atoms": 48, "thickness_A": 12.0, "surface_cell": {"a": 3.64, "b": 26.0, "gamma": 90.0}}}, "ground_state": {"method": "r²SCAN", "program": "dft", "energy_above_hull_meV_per_atom": 0, "magnetic_order": "none"}, "notes_on_the_results": {"notes": ["Another cut of this face gives 1.09 J/m², as the mean of its two sides."]}, "run_times": {"this_property": ["The learned potential PET-OMat, first guess at the structure, which DFT may not use (24 atoms): 12 s on 4 vCPUs (AMD EPYC).", "The learned potential PET-OMat, screening and relaxations of candidate slabs, 3 runs (at most 96 atoms): from 60 s (1 face) to 3.4 min (11 faces) on 16 vCPUs (AMD EPYC), summing to 5.6 min.", "r²SCAN relaxation in a fixed cell, 7 runs (spin-polarised, cell with vacuum, 5 steps): from 96 s (24 atoms, 30 k-points) to 13 min (48 atoms, 20 k-points) on 16 vCPUs, summing to 35 min.", "r²SCAN relaxation in a fixed cell (24 atoms, 30 k-points, spin-polarised, cell with vacuum, 4 steps): 13 min on 4 vCPUs (Intel Xeon 6975P-C).", "r²SCAN single point, 4 runs (24 atoms): from 2.8 min (405 k-points) to 16 min (75 k-points, spin-polarised, cell with vacuum) on 4 vCPUs, summing to 42 min.", "r²SCAN single point, 9 runs (spin-polarised): from 95 s (24 atoms, 60 k-points, cell with vacuum) to 22 min (48 atoms, 30 k-points, cell with vacuum) on 16 vCPUs, summing to 62 min.", "Together these used 31 vCPU-hours.", "These runs were for 7 cuts of its faces together."]}}